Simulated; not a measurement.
{"formula": "Ti6Nb2V", "space_group": "C2/m", "property": "Bader charges", "method": {"name": "r²SCAN, with Bader's analysis of the density", "program": "our DFT code", "known_error": "In our tests on over 100 crystals, our DFT code's and VASP's mean charges of an element differed by 0.01 e in the median, and by about 0.3 e at most, in perchlorates, where our DFT code's match a calculation with all the electrons."}, "notes": ["Sites are numbered by element in the order of the structure's list, and are given only where an element's atoms differ by 0.05 e or more.", "A Bader charge is not an oxidation state: in a salt it's usually smaller, and in an alloy it also counts how the atoms share the space.", "Our own script averages the atoms' charges, and gives any maximum of the density on a bond between two like atoms of a non-metal or metalloid to those atoms.", "Electrons between the atoms, as in an electride, count as an atom's unless the density has a maximum there.", "The remaining notes are on the crystal's structure and ground state.", "r²SCAN can give a metal moments that are too large, or that the real one lacks, and can choose the wrong order."], "values": {"mean_charges_e": {"Ti": 0.44, "Nb": -0.83, "V": -0.99}, "charges_of_unlike_sites_e": {"Ti1": 0.5, "Ti2": 0.36, "Ti3": 0.48, "Ti4": 0.49, "Ti5": 0.5, "Ti6": 0.33}, "mean_basin_volumes_Å3": {"Ti": 14.9, "Nb": 22.7, "V": 20.8}}, "structure": {"cell": {"a": 13.55, "b": 4.602, "c": 10.666, "beta": 110.71}, "sites": [["Ti", "4i", 0.0026, 0, 0.2421], ["Ti", "4i", 0.2142, 0, 0.8042], ["Ti", "4i", 0.2203, 0, 0.2946], ["Ti", "4i", 0.333, 0, 0.0775], ["Ti", "4i", 0.3343, 0, 0.5825], ["Ti", "4i", 0.4336, 0, 0.8658], ["Nb", "4i", 0.11, 0, 0.5288], ["Nb", "4i", 0.4418, 0, 0.3572], ["V", "4i", 0.1086, 0, 0.0269]], "relaxed_in": "r²SCAN", "starting_structure": "a calculated one from the Alexandria database"}, "ground_state": {"method": "r²SCAN", "program": "our DFT code", "energy_above_hull_meV_per_atom": 58, "magnetic_order": "antiferromagnetic"}, "notes_on_the_results": {"notes": ["The remaining notes are on the crystal's structure and ground state.", "The crystal's relaxation began in space group P-1 with 18 atoms in the primitive cell, and ended within 0.03 Å of the higher symmetry of space group C2/m."]}, "run_times": {"this_property": ["Our DFT code, r²SCAN single point with Bader charges (36 atoms, 192 k-points, spin-polarised): 21 min on 16 vCPUs (Intel Xeon)."]}}